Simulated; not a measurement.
{"formula": "Cu6Sn5", "space_group": "C2/c", "property": "the elastic constants, and the bulk, shear and Young's moduli", "method": {"name": "small strains, starting from the crystal as relaxed in vdW-DF2", "program": "VASP 6.6.1", "run_in": "vdW-DF2", "as_run": ["VASP strained the relaxed crystal, in vdW-DF2."], "in_general": "The cell is strained slightly along each independent direction, its atoms are relaxed, and the elastic constants are read from the stresses, in the ground state's own method and magnetic order. The moduli are Hill's means for a dense polycrystal at 0 K. They say how a perfect crystal gives at first, and nothing of when it yields or breaks. Our DFT code, VASP or ABINIT gives the forces and stresses, and our own scripts fit the constants to them. Outside our DFT code they also relax the atoms, and they correct VASP's stress for its cutoff."}, "notes": ["VASP strained the relaxed crystal, in vdW-DF2."], "caution": "Some of these results are doubtful; see the notes after them.", "values": {"bulk_modulus_in_GPa": 50, "shear_modulus_in_GPa": 18, "Young's_modulus_in_GPa": 49}, "structure": {"cell": {"a": 11.596, "b": 7.674, "c": 10.501, "beta": 98.3}, "sites": [["Cu", "4a", 0, 0, 0], ["Cu", "4e", 0, 0.1654, 0.25], ["Cu", "8f", 0.1031, 0.4724, 0.2069], ["Cu", "8f", 0.1928, 0.0078, 0.8908], ["Sn", "4e", 0, 0.8032, 0.25], ["Sn", "8f", 0.1075, 0.3357, 0.4726], ["Sn", "8f", 0.2116, 0.1527, 0.1435]], "relaxed_in": "vdW-DF2", "starting_structure": "a measured one from the Crystallography Open Database"}, "notes_on_the_results": {"notes": ["Elastic constants in GPa (atoms relaxed under strains of about 2%, x along a and y in the plane of a and b): C₁₁ = 79.5, C₁₂ = 38.6, C₁₃ = 34.9, C₂₂ = 79.8, C₂₃ = 37.4, C₃₃ = 72.9, C₄₄ = 12.7, C₅₅ = 20.1, C₆₆ = 20.1, C₁₅ = −5.7, C₂₅ = 1.8, C₃₅ = −0.4, C₄₆ = 0.2.", "A polycrystal, by Hill's mean: bulk modulus 50.3 GPa, shear modulus 18.2 GPa, Young's modulus 48.8 GPa, Poisson's ratio 0.34.", "A strain moves atoms by up to 0.09 Å, so a constant may depend on the strain's size."]}, "run_times": {"this_calculation": ["The learned potential PET-OMat, finite-difference Hessian to precondition DFT's relaxation, 9 runs (22 atoms): 11 to 17 s each on 4 vCPUs (AMD EPYC), summing to 2.2 min.", "VASP, vdW-DF2 relaxation in a fixed cell for the elastic constants, 9 runs (22 atoms, 384 k-points): from 41 min (3 steps) to 4.4 h (6 steps) on 32 vCPUs, summing to 19 h.", "VASP, vdW-DF2 single point for the elastic constants (22 atoms, 384 k-points): 21 min on 32 vCPUs (Intel Xeon).", "Together these used 616 vCPU-hours."]}}